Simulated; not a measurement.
{"formula": "Li2In2Se3S", "space_group": "C2", "property": "relaxed structure and formation energy", "method": {"name": "r²SCAN+rVV10", "program": "dft"}, "notes": ["A learned potential took the relaxation's first steps, and DFT finished it. No distortion of lower symmetry was looked for, except any that an order of spins or orbitals brings, so the crystal may be unstable against one.", "The hull is built from a list of measured and predicted phases of these elements, in the same method. Most of those were relaxed by a learned potential and then loosely by DFT, which in a few left the potential's cell as it was.", "A label such as Se1 counts that element's sites, in the structure's order.", "The formation energy is relative to bcc Li, fcc In, trigonal Se and orthorhombic S₈.", "Our list of phases has no other structure of this formula, so none was compared.", "The gap in r²SCAN+rVV10 is typically 20 to 30% too narrow, by our tests."], "values": {"formation_energy_eV_per_atom": -1.049, "energy_above_hull_meV_per_atom": 2, "cohesive_energy_eV_per_atom": 3.51, "band_gap_eV": 2.2, "gap_is_direct": true, "least_direct_gap_eV": 2.2, "density_g_per_cm3": 4.26, "volume_Å3_per_atom": 24.94, "magnetic_order": "none", "dimensions_of_bonding": 3, "is_polar": true, "nearest_neighbours_Å": {"Li–S": 2.41, "In–S": 2.49, "Li–Se": 2.53}, "neighbours": {"Li": "1 S at 2.41 Å and 3 Se (2 at 2.53 and 1 at 2.54 Å) [LiSSe₃ tetrahedron, angles 106 to 114°]", "In": "1 S at 2.49 Å and 3 Se (1 at 2.58 and 2 at 2.59 Å) [InSSe₃ tetrahedron]", "Se1": "2 Li at 2.54 Å and 2 In at 2.59 Å", "Se2": "2 Li at 2.53 Å and 2 In at 2.58 and 2.59 Å", "S": "2 Li at 2.41 Å and 2 In at 2.49 Å"}, "shortest_distances_of_other_pairs_Å": {"Li–Li": 3.89}, "lowest_mixture_of_other_formulas": [{"formula": "LiInSe2", "space_group": "I-42d", "share_of_atoms": 0.75, "formation_energy_eV_per_atom": -1.027, "structure_is_from": "the Materials Project"}, {"formula": "LiInS2", "space_group": "Pna2_1", "share_of_atoms": 0.25, "formation_energy_eV_per_atom": -1.124, "structure_is_from": "the Materials Project"}], "energy_above_that_mixture_meV_per_atom": 2}, "structure": {"cell": {"a": 12.918, "b": 5.915, "c": 5.842, "beta": 116.61}, "sites": [["Li", "4c", 0.1182, 0, 0.8547], ["In", "4c", 0.1244, 0.4846, 0.3784], ["Se", "2a", 0, 0.7473, 0], ["Se", "4c", 0.2502, 0.7377, 0.7648], ["S", "2b", 0, 0.2412, 0.5]], "relaxed_in": "r²SCAN+rVV10", "before_relaxation": {"source": "a calculated one from the Open Quantum Materials Database", "space_group": "C2", "cell": {"a": 13.084, "b": 5.95, "c": 5.908, "beta": 116.45}, "sites": [["Li", "4c", 0.1191, 0, 0.8569], ["In", "4c", 0.1237, 0.4835, 0.3789], ["Se", "2a", 0, 0.7466, 0], ["Se", "4c", 0.2499, 0.7372, 0.7641], ["S", "2b", 0, 0.238, 0.5]]}}, "notes_on_the_results": {"notes": ["Through its 3 Se and 1 S, Li shares corners with 4 Li (Li–S/Se–Li 108 to 114°) and 8 In. Through its 3 Se and 1 S, In shares corners with 8 Li and 4 In (In–S/Se–In 106 to 109°).", "The relaxed crystal is itself among the listed phases, one from OQMD.", "No moments survive from a start with parallel spins.", "The band gap is direct, at Γ."], "on_the_method": {"known_error": "On compounds with a large volume per atom in our tests, it missed measured formation enthalpies by 0.06 eV per atom and volumes by 1.7% on average. Its competing phases and elements may have used any of our builds. Put on one zero, their energies agreed within 0.13 meV per atom in nine of ten, but about one magnetic run in fifty ended in another state."}}, "run_times": {"relaxation_and_ground_state": ["The learned potential PET-MAD, first guess at the structure, which DFT may not use (8 atoms): 16 s on 4 vCPUs (AMD EPYC).", "r²SCAN+rVV10 single point, 2 runs (8 atoms): 24 s (48 k-points, spin-polarised) and 24 s (200 k-points) on 4 vCPUs (Intel Xeon).", "r²SCAN+rVV10 relaxation (8 atoms, 48 k-points, 7 steps): 25 s on 4 vCPUs (Intel Xeon).", "r²SCAN+rVV10 single point with band energies (8 atoms, 48 k-points, bands at 106 k-points): 13 s on 16 vCPUs (Intel Xeon).", "r²SCAN+rVV10 single point with band energies (8 atoms, 48 k-points, bands at 5 k-points): 13 s on 4 vCPUs (Intel Xeon).", "Together these used 10 vCPU-minutes."]}}